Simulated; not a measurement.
{"subject": "Segregation of O as an interstitial to the Σ5 (310)[001] symmetric tilt boundary of TiN (rock salt)", "series": ["Guests as interstitials at the Σ5 (310)[001] symmetric tilt boundary of TiN (rock salt), in which the guest changes", "O as an interstitial at the grain boundaries of TiN (rock salt), in which the boundary changes"], "method": "Plane-wave PAW r²SCAN, at a cutoff of 540 eV, with no spin–orbit coupling, zero-point energy or entropy. The periodic cell has 152 sites and one guest for every 0.57 nm² of the boundary, 7.9 Å from its images. Its size is fixed, and its second boundary, whose atoms are held, is 13.4 Å away. The learned potential PET-MAD proposed forms at the boundary from 56 starts. r²SCAN relaxed 5 of those forms, mostly the likeliest to be lowest. The perfect crystal, in a cell of 128 sites, was searched likewise. Throughout, the perfect crystal included, the guest is an added atom. It may prefer another sort of site, which isn't compared here. A guest beside a vacancy wasn't tried, and a large one may lie lower there. Relaxations ran to 0.015 eV/Å, looser than the program's default, on 6 k-points with a Gaussian smearing of 0.25 eV. Each energy is a single point on 36 k-points, at a smearing of 0.15 eV, with a search for lower electronic states, extrapolated to no smearing. In those the program solves a few k-points and interpolates to the rest, which isn't its default, and the search's trials take a coarser mesh. The other cells' meshes are about as dense. The other methods are such single points on r²SCAN's lowest structures, scaled to their own volume of TiN: PBEsol (510 eV, lengths × 0.9931) and RPBE (510 eV, lengths × 1.01). Neighbours are an element's atoms up to 1.25 times as far as its nearest. A segregation energy is a form's energy less that of the guest's lowest form in the perfect crystal, so a negative one means that the boundary binds it. Whether the guest would dissolve or precipitate isn't tested.", "known_errors": "In our tests on 6 cases in conducting compounds, twice the area moved the lowest segregation energy by 0.03 eV on average (3% of the mean size, and at most 0.05 eV), and the change in the work of separation by 0.02 eV on average (2% of the mean size, and at most 0.03 eV). Harder searches on other potentials found a form over 0.05 eV lower, in the bulk or at the boundary, in 1 of 20 random cases, and on the faces in 1 of 20. The wider cells were of NiAl, RuAl and TiN, the searches were in those, ZrN and TaN, and neither had a silicide or an antisite. An added guest in a conducting compound has many forms. ", "lab_check": "Too few measurements could be compared to pass or fail our segregation energies in conducting compounds. Against the only one, a loosely measured free energy in NiAl, r²SCAN bound the guest too strongly, by 438% of the measured size.", "clean_boundary": {"method": "r²SCAN", "crystal": "rock salt", "sigma": 5, "disorientation_deg": 36.87, "energy_J_m2": 1.994, "excess_volume_A": 0.64, "work_of_separation_J_m2": 2.0, "roomiest_hole_radius_A": 2.1, "roomiest_hole_radius_in_the_bulk_A": 1.83, "repeat_in_coincidence_cells": 1, "found_by": "A search of 609 trials on interatomic potentials, ranked by the learned PET-MAD, varied the grains' slide, the boundary's number of atoms and its repeat, at the crystal's composition. r²SCAN relaxed the lowest candidates, and this is the lowest of those that ended soundly, or the simplest that ties with it. Another form lies within 3% of its energy."}, "in_the_perfect_crystal": [{"form": "interstitial", "r²SCAN": {"nearest_site_of_the_clean_cell_A": 1.83, "guest_to_neighbours_A": {"Ti": [1.89, 1.89, 1.89, 1.89], "N": [2.14, 2.14, 2.14, 2.14]}, "guest_Voronoi_volume_A3": 6.9, "largest_move_of_the_host_A": 0.31, "guest_Bader_charge_e": -1.13}}, {"form": "interstitial", "r²SCAN": {"nearest_site_of_the_clean_cell_A": 0.78, "guest_to_neighbours_A": {"N": [1.38]}, "guest_Voronoi_volume_A3": 8.1, "largest_move_of_the_host_A": 0.6, "guest_Bader_charge_e": -0.94, "above_the_lowest_eV": 0.82}}], "at_the_boundary": [{"form": "interstitial, 0.5 Å from the plane", "such_places_per_nm2": 14.12, "r²SCAN": {"nearest_site_of_the_clean_cell_A": 1.81, "guest_to_neighbours_A": {"Ti": [1.88, 1.98, 2.02, 2.18], "N": [2.22, 2.56, 2.59, 2.62, 2.65]}, "guest_Voronoi_volume_A3": 9.8, "largest_move_of_the_host_A": 0.47, "guest_Bader_charge_e": -1.25, "segregation_energy_eV": -4.82}}, {"form": "near a site of N, whose atom it has pushed into a hole, 1.8 Å from the plane", "such_places_per_nm2": 7.06, "r²SCAN": {"site_without_the_guest": {"neighbours": "6 Ti at a mean 2.16 Å", "Voronoi_volume_A3": 10.3}, "guest_off_that_site_A": 0.65, "guest_to_neighbours_A": {"Ti": [1.88, 2.03, 2.19, 2.2, 2.25], "N": [2.18, 2.65]}, "guest_Voronoi_volume_A3": 9.6, "largest_move_of_the_host_but_for_the_pushed_atom_A": 0.34, "guest_Bader_charge_e": -1.3, "segregation_energy_eV": -4.35}}, {"form": "on a site of N, whose atom it has pushed into a hole, 2.1 Å from the plane", "such_places_per_nm2": 7.06, "r²SCAN": {"site_without_the_guest": {"neighbours": "5 Ti at a mean 2.08 Å", "Voronoi_volume_A3": 10.8}, "guest_to_neighbours_A": {"Ti": [2.03, 2.15, 2.17, 2.21, 2.24], "N": [2.62, 2.83, 2.83, 2.84, 2.9, 2.91, 2.94, 2.99, 3.03, 3.07, 3.22]}, "guest_Voronoi_volume_A3": 11.2, "largest_move_of_the_host_but_for_the_pushed_atom_A": 0.48, "guest_Bader_charge_e": -1.39, "segregation_energy_eV": -4.12}}, {"form": "on a site of N, whose atom it has pushed into a hole, 2.6 Å from the plane", "such_places_per_nm2": 7.06, "r²SCAN": {"site_without_the_guest": {"neighbours": "6 Ti at a mean 2.11 Å", "Voronoi_volume_A3": 9.4}, "guest_to_neighbours_A": {"Ti": [2.11, 2.12, 2.13, 2.23, 2.23, 2.23], "N": [2.63, 2.86, 2.92, 2.92, 2.93, 2.93, 3.01, 3.01, 3.01, 3.04, 3.04, 3.23]}, "guest_Voronoi_volume_A3": 10.1, "largest_move_of_the_host_but_for_the_pushed_atom_A": 0.57, "guest_Bader_charge_e": -1.42, "segregation_energy_eV": -3.4}}], "lowest_form": {"segregation_energy_eV": {"r²SCAN": -4.82, "PBEsol": -4.6, "RPBE": -4.42}, "agreement": "The methods agree on the sign. In r²SCAN, PBEsol and RPBE the boundary binds the guest. They span 0.40 eV, or 8% of the largest."}, "cohesion": {"method": "The cell is parted at the weakest cut that was found for the clean boundary (others may be as weak) by 13 Å of vacuum, with a dipole correction, and relaxed. The change in the work of separation is the guest's energy on the faces less that in its lowest form at the boundary (Rice and Wang's measure), so a positive one strengthens it and a negative one embrittles it. This is ideal brittle parting, with no plasticity, and it matters only as far as the guest gathers there. r²SCAN relaxed 1 of the potential's forms on the faces.", "lab_check": "Too few measurements could be compared to pass or fail our changes to cohesion in conducting compounds. r²SCAN had the right sign for 0 of 2 guests that mechanical tests find to strengthen NiAl's boundaries, or for 2 of 2 with the guest left where the cut finds it. No other compound was checked.", "with_the_guest_in_its_lowest_form_on_or_just_under_either_face": {"form": "added, 0.5 Å beyond the outermost plane of a face that ends in N and Ti", "r²SCAN": {"guest_to_neighbours_A": {"Ti": [1.79, 1.92]}, "largest_move_of_the_host_A": 0.43, "guest_Bader_charge_e": -1.1, "change_in_work_function_eV": 0.76, "segregation_energy_eV": -6.45}, "change_in_work_of_separation_eV_per_guest": {"r²SCAN": -1.63, "PBEsol": -1.64, "RPBE": -1.71}, "at_this_coverage": {"r²SCAN": {"J_m2": -0.46, "percent_of_the_clean_work": -23.1}}, "agreement": "The methods agree on the sign. In r²SCAN, PBEsol and RPBE it lowers the work of separation of the boundary. They span 0.08 eV, or 5% of the largest."}, "with_the_guest_left_where_that_cut_finds_it": "the same form"}, "structure": {"about": "The lowest form at the boundary, relaxed in r²SCAN, in Å, from the guest outwards. The boundary is normal to z.", "cell": [[4.232, 6.692, 0.0], [-4.232, 6.692, 0.0], [0.0, 0.0, 26.702]], "atoms": "O 0.00 0.00 0.00; Ti -0.35 -0.89 -1.62; Ti -0.42 -1.50 1.23; Ti -0.38 1.95 -0.34; Ti 1.57 0.66 1.37; N -0.51 0.40 2.13; N -0.37 1.20 -2.23; N 1.78 -0.88 -1.67; N 1.75 1.93 -0.21; N 1.72 -1.63 1.18; N -0.37 -2.77 -0.71; Ti 1.77 1.16 -2.15; Ti -2.54 0.69 1.54; N -2.47 1.83 -0.15; N -2.47 -0.86 -1.63; N -2.52 -1.55 1.17; Ti 1.75 -2.64 -0.62; Ti -2.50 1.14 -2.14; Ti -0.43 2.29 2.71; Ti -2.49 -2.61 -0.58; N 1.67 2.32 2.62; N -0.36 -1.53 -3.57; N -0.43 -2.33 3.15; Ti -0.42 -0.35 3.93; N -0.37 3.98 -0.73; N 3.77 0.49 1.66; Ti -0.38 0.52 -4.18; Ti 1.70 -2.31 3.12; N 1.69 -0.33 3.89; Ti 1.74 -1.56 -3.59; Ti -0.37 3.20 -2.85; N -2.55 2.35 2.65; Ti -0.37 -3.52 -2.83; N 1.75 0.49 -4.19; N 1.75 3.17 -2.84; Ti -2.47 -1.55 -3.59; Ti -2.55 -2.30 3.12; N -2.57 -0.32 3.88; Ti -0.38 -4.75 -0.22; N 1.74 -3.52 -2.82; N -2.49 0.49 -4.19; N -0.43 1.70 4.60; Ti -0.46 -4.37 2.67; Ti 1.69 1.65 4.59; Ti -0.42 5.16 1.22; N -0.43 4.39 3.12; Ti 3.79 -0.32 3.85; N -0.37 2.49 -4.86; Ti -2.57 1.66 4.60; Ti 3.86 0.52 -4.16; Ti 1.74 2.47 -4.89; N -0.37 -5.53 -2.11; Ti -0.37 -2.21 -5.52; Ti -0.43 -2.96 5.19; Ti -2.49 2.47 -4.88; N -0.43 -0.98 5.92; Ti -0.37 5.80 -1.68; N -0.38 -0.21 -6.20; N 1.74 -2.22 -5.56; N 1.69 -2.99 5.20; Ti 1.69 -1.00 5.92; N -0.37 5.18 -3.55; Ti -0.42 3.75 5.18; N -0.37 -4.20 -4.85; Ti 1.74 -0.20 -6.20; N -2.49 -2.22 -5.55; Ti -2.55 -1.00 5.92; N 1.68 3.71 5.19; Ti -0.42 1.05 6.56; Ti -2.49 -0.20 -6.20; N -0.44 -5.00 4.55; N 1.69 1.02 6.57; Ti -0.37 4.49 -5.52; N -2.54 1.02 6.58; Ti -0.38 1.79 -6.89; N 1.73 1.81 -6.85; N 3.85 -0.21 -6.19; N -2.50 1.81 -6.84; N -0.42 3.05 7.22; Ti 1.69 3.04 7.22; Ti -0.42 -1.65 7.90; N -0.39 -2.91 -7.55; N -0.42 -3.65 7.22; N -0.43 5.72 5.87; N 1.70 -1.63 7.88; Ti 1.73 -2.88 -7.51; Ti 1.69 -3.65 7.22; Ti -0.39 -0.93 -8.22; N -2.54 -1.63 7.87; N 1.73 -0.90 -8.21; N -0.38 3.79 -7.54; Ti -0.38 -4.90 -6.88; N -0.42 0.36 8.57; Ti 1.73 3.81 -7.51; N -2.50 -0.90 -8.21; Ti -0.43 -5.65 6.53; Ti 1.70 0.39 8.55; N -0.39 1.12 -8.84; Ti -2.54 0.39 8.54; Ti 1.73 1.13 -8.81; Ti -2.51 1.13 -8.81; N 3.81 0.36 8.56; Ti -0.42 5.04 7.90; Ti -0.42 2.34 9.25; N 1.70 2.38 9.23; N -2.53 2.38 9.23; Ti -0.39 5.76 -8.23; Ti -0.39 3.11 -9.57; N -0.41 -2.29 9.87; N 1.72 3.11 -9.57; Ti -0.39 -3.58 -9.57; Ti -0.42 -4.35 9.25; Ti 1.70 -2.27 9.84; N 1.72 -3.59 -9.57; N -0.39 -1.58 -10.27; Ti -2.53 -2.27 9.83; N -0.39 -5.58 -8.84; Ti 1.72 -1.57 -10.28; Ti -0.41 -0.28 10.60; Ti -2.51 -1.57 -10.28; Ti -0.40 0.47 -10.70; N 1.70 -0.29 10.60; N -0.41 4.40 9.86; N 1.72 0.44 -10.74; N -2.53 -0.29 10.60; N -2.51 0.44 -10.74; Ti 3.82 -0.28 10.60; Ti 3.84 0.47 -10.70; N -0.41 1.73 11.29; N -0.39 5.11 -10.27; Ti 1.71 1.75 11.29; Ti -2.53 1.75 11.29; N -0.40 2.32 -11.66; Ti -0.41 -2.91 11.74; Ti 1.71 2.18 -11.78; Ti -2.52 2.18 -11.78; N 1.71 -2.94 11.78; Ti -0.41 3.79 11.73; N -0.41 -4.96 11.29; Ti -0.40 -2.35 -12.15; N -0.40 -4.38 -11.66; N 1.71 3.75 11.78; N 1.71 -2.30 -12.19; N -2.52 -2.30 -12.19; N -0.40 -1.03 12.68; Ti -0.40 4.34 -12.15; Ti 1.71 -1.16 12.80; Ti -2.52 -1.16 12.80; Ti -0.40 0.99 13.17; N 1.71 1.04 13.21; N -2.52 1.04 13.21; N -0.40 5.66 12.68; Ti -0.40 -5.70 13.17"}, "run_times": ["relaxations with the learned potential PET-MAD, which propose the guest's sites, 4 runs (128 to 152 atoms): 122 to 357 s each on 16 vCPUs (AMD EPYC, Intel Xeon).", "r²SCAN relaxation, 17 runs (128 to 153 atoms): 118 to 1,470 s each on 8 vCPUs (AMD EPYC, AMD EPYC 9755, Intel Xeon).", "r²SCAN single point, with a search for lower electronic states, in the DFT code (128 atoms): 39 s on one H200.", "r²SCAN single point, with a search for lower electronic states, in the DFT code, 9 runs (129 to 153 atoms): 374 to 1,861 s each on 16 vCPUs (AMD EPYC, Intel Xeon, Intel Xeon 6975P-C).", "PBEsol stresses of the perfect crystal, for its lattice, in the DFT code (2 atoms): 5 s on 16 vCPUs (AMD EPYC).", "PBEsol single point, with a search for lower electronic states, in the DFT code, 3 runs (129 to 153 atoms): 236 to 503 s each on 16 vCPUs (AMD EPYC, Intel Xeon).", "PBEsol single point, with a search for lower electronic states, in the DFT code (128 atoms): 24 s on one H200.", "RPBE stresses of the perfect crystal, for its lattice, in the DFT code (2 atoms): 5 s on 16 vCPUs (AMD EPYC).", "RPBE single point, with a search for lower electronic states, in the DFT code, 3 runs (129 to 153 atoms): 520 to 1,296 s each on 16 vCPUs (Intel Xeon).", "RPBE single point, with a search for lower electronic states, in the DFT code (128 atoms): 25 s on one H200.", "PBEsol single point, with a search for lower electronic states, in the DFT code, 2 runs (152 to 153 atoms): 32 to 34 s each on one H100.", "RPBE single point, with a search for lower electronic states, in the DFT code, 2 runs (152 to 153 atoms): 30 s each on one H100."]}